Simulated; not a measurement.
{"formula": "KTlZnCl4", "space_group": "P2_1/m", "property": "electric field gradients and quadrupole couplings", "method": {"name": "r²SCAN+rVV10", "program": "dft", "known_error": "In our tests on 74 crystals, 83 quadrupole couplings of various elements lay typically 10% from the measured ones, and within 25% four times in five, though small ones can be far off."}, "notes": ["The gradients are for atoms at rest. Vzz is the tensor's principal value of largest size. A coupling is the size of eQVzz/h, for the isotope's tabulated quadrupole moment Q (Stone, IAEA, INDC(NDS)-0833, 2021). A site's number counts its element's sites in the structure's order.", "Spin–orbit coupling is left out, which can move the gradients at and beside Tl. In our tests it moved some heavy elements' by next to nothing, and Bi's in Bi₂Se₃ by over half.", "We haven't compared a gradient at Tl with measurement, so the known error doesn't cover it.", "The remaining notes are on the crystal's structure and ground state.", "Without spin–orbit coupling, the gap in r²SCAN+rVV10 of a halide of Tl or Pb is typically about 10% too narrow.", "With spin–orbit coupling a gap in r²SCAN+rVV10 is usually too narrow, so it needn't be nearer the real one than the gap without."], "structure": {"cell": {"a": 6.621, "b": 6.919, "c": 8.961, "beta": 110.05}, "sites": [["K", "2e", 0.1983, 0.25, 0.0359], ["Tl", "2e", 0.2991, 0.25, 0.5835], ["Zn", "2e", 0.7981, 0.25, 0.2168], ["Cl", "2e", 0.575, 0.25, 0.3556], ["Cl", "2e", 0.6277, 0.25, 0.9495], ["Cl", "4f", -0.0237, 0.494, 0.7239]], "relaxed_in": "r²SCAN+rVV10", "starting_structure": "a calculated one from the Alexandria database"}, "values": {"sites": {"K": {"Vzz_1e21_V_per_m2": -1.54, "asymmetry": 0.3, "isotope": "39K", "quadrupole_coupling_size_MHz": 2.25, "highest_NQR_line_MHz": 1.14}, "Tl": {"Vzz_1e21_V_per_m2": -3.67, "asymmetry": 0.09}, "Zn": {"Vzz_1e21_V_per_m2": -1.19, "asymmetry": 0.04, "isotope": "67Zn", "quadrupole_coupling_size_MHz": 3.51, "highest_NQR_line_MHz": 1.05}, "Cl1": {"Vzz_1e21_V_per_m2": 11.3, "asymmetry": 0.24, "Vzz_axis": "towards a neighbouring Zn", "isotope": "35Cl", "quadrupole_coupling_size_MHz": 22.4, "highest_NQR_line_MHz": 11.3}, "Cl2": {"Vzz_1e21_V_per_m2": 10.2, "asymmetry": 0.06, "Vzz_axis": "towards a neighbouring Zn", "isotope": "35Cl", "quadrupole_coupling_size_MHz": 20.2, "highest_NQR_line_MHz": 10.1}, "Cl3": {"Vzz_1e21_V_per_m2": 7.69, "asymmetry": 0.08, "Vzz_axis": "towards a neighbouring Zn", "isotope": "35Cl", "quadrupole_coupling_size_MHz": 15.2, "highest_NQR_line_MHz": 7.6}}}, "ground_state": {"method": "r²SCAN+rVV10", "program": "dft", "energy_above_hull_meV_per_atom": 4, "magnetic_order": "none"}, "notes_on_the_results": {"notes": ["By Löwdin's projections, Cl1's p orbital along the axis of Vzz holds 1.77 electrons, and the two across it 1.92 each on average; Cl2's p orbital along the axis of Vzz holds 1.79 electrons, and the two across it 1.95 each on average; Cl3's p orbital along the axis of Vzz holds 1.82 electrons, and the two across it 1.90 each on average. These counts move charge from anions to cations, so they compare only between sites with like neighbours, and to about 0.03 electron. In our tests an imbalance of under 0.2 electron followed the gradient poorly."]}, "run_times": {"this_property": ["r²SCAN+rVV10 single point with electric field gradients (14 atoms, 96 k-points): 12 s on 16 vCPUs (Intel Xeon).", "r²SCAN+rVV10 single point (14 atoms, 96 k-points): 9 s on 16 vCPUs (AMD EPYC).", "Together these used 5.6 vCPU-minutes."]}}